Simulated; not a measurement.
{"material": "amorphous Ga₂O₃ on Ge", "family": "amorphous insulators on silicon, germanium and other cubic channels", "design": {"channel": "Ge", "host": "Ga", "guest": null, "share": 0.3, "nitrogen": 0}, "what": "one periodic stack of amorphous Ga₂O₃ and Ge(001), with two interfaces", "formula": "Ga60Ge88O106", "method": "A stack is periodic, with two abrupt interfaces on Ge(001), and has no native oxide, interlayer, hydrogen or fixed charge. The insulator has just enough extra anions to take the electrons of the faces' cut bonds. The insulator was melted and quenched between the faces by the learned potential PET-MAD, with every mass set to 25 u, under restraints that keep the channel whole, its back bonds free of anions, the anions apart and the film unpolarised. Then r²SCAN relaxed it for up to about eight steps at one k-point, with the channel's inner planes held, and lined up the two sides by the potentials at their atoms. The insulator's edges are medians over 6 cells of the glass alone, which PET-MAD quenched and r²SCAN relaxed. They are from PBE0 with 1/ε∞ of exact exchange, in one snapshot of PET-MAD's zero-point and 300 K vibrations. The channel's edges are HSE06's at r²SCAN's lattice, with the valence edge raised as spin–orbit coupling raises r²SCAN's. The code is our DFT code, but for the channel's lattice and spin–orbit shift and the glass's ε∞, which are VASP's.", "check_against_measurements": {"summary": "This method failed its check, against internal photoemission from one group on 12 channels and photoemission from seven groups on silicon. Between channels, a change in the insulator's conduction edge over the channel's valence edge was 0.68 eV off (root mean square), where 0.5 was allowed and predicting no change gives 0.70. A change of insulator was 0.69 eV off for electrons, against 0.64, and 0.87 for holes, against 0.92. Without silica, both were about twice as far off as predicting no change. Against internal photoemission, the conduction edges of insulators other than silica lay 0.5 eV too low on silicon, on average, and 0.5 eV too high on germanium. Barriers for holes were 0.7 eV too high on average, and Al₂O₃'s and HfO₂'s on silicon 0.9 to 2.3 eV too high. Nine of the alloy channels weren't compared, SiGe among them. The channel's gap, which the barrier for electrons subtracts, is unchecked, as are the density, the permittivity and the bonds.", "properties": {}}, "caveats": ["The potential feels no long-range field, and it sets where the ions near the interface end up, and so the interface's dipole. Melting eight pairs again in r²SCAN moved their mean barriers by up to 0.7 eV, and the standard errors leave that out.", "A stack has a gap if r²SCAN gives it over 0.3 eV at its one k-point. The others are averaged in, and the mean is unsound if they are the majority.", "By our own rule, a cell is partly crystallised if its cations' strongest Bragg peak is over half a perfect crystal's. Glassy ones have 0.15 to 0.4 of it, and some lie between.", "The hybrid's gaps of these glasses can miss those of real films by about 2 eV either way. Silica's is 9.9 eV against a measured 8.9 (Afanas'ev and Stesmans, 2000)."], "this_stack": {"electron_barrier_ev": -0.114, "hole_barrier_ev": 4.182, "r2scan_gap_at_one_k_point_ev": 0.23}, "mean_of_all_stacks": {"electron_barrier_ev": 0.398, "hole_barrier_ev": 3.67, "percent_with_a_gap": 70.0}, "partly_crystallised": false, "strongest_bragg_peak_of_the_cations": 0.193, "mean_atom_of_the_channel_faces": {"bonds_to_insulator_anions": 2.062, "bonds_to_insulator_cations": 0.0, "bonds_along_the_face": 0.0, "share_with_under_four_bonds": 0.0}, "largest_force_left_ev_angstrom": 0.063, "quench_ps": 14.7, "structure_from_learned_potential": {"lattice_angstrom": [[11.361, 0.0, 0.0], [0.0, 11.361, 0.0], [0.0, 0.0, 32.825]], "sites_fractional": [["Ge", 0.9727, 0.9808, 0.4394], ["Ge", 0.2692, 0.2794, 0.4347], ["Ge", 0.0131, 0.496, 0.4251], ["Ge", 0.298, 0.7993, 0.4436], ["Ge", 0.5055, 0.0008, 0.4242], ["Ge", 0.6989, 0.2122, 0.4378], ["Ge", 0.4685, 0.4921, 0.4304], ["Ge", 0.7706, 0.7633, 0.4367], ["Ge", 0.1383, 0.3752, 0.3847], ["Ge", 0.37, 0.1314, 0.3897], ["Ge", 0.1312, 0.8822, 0.3975], ["Ge", 0.3659, 0.6398, 0.3907], ["Ge", 0.6196, 0.3743, 0.3927], ["Ge", 0.8658, 0.1261, 0.3945], ["Ge", 0.635, 0.8688, 0.3881], ["Ge", 0.8792, 0.6299, 0.3901], ["Ge", 0.9983, 0.2471, 0.3485], ["Ge", 0.2468, 0.0017, 0.3482], ["Ge", 0.0078, 0.7557, 0.349], ["Ge", 0.2549, 0.5081, 0.3446], ["Ge", 0.4991, 0.2523, 0.3467], ["Ge", 0.754, 0.0015, 0.3466], ["Ge", 0.5018, 0.7494, 0.3468], ["Ge", 0.7505, 0.5, 0.3488], ["Ge", 0.125, 0.125, 0.3028], ["Ge", 0.375, 0.375, 0.3028], ["Ge", 0.125, 0.625, 0.3028], ["Ge", 0.375, 0.875, 0.3028], ["Ge", 0.625, 0.125, 0.3028], ["Ge", 0.875, 0.375, 0.3028], ["Ge", 0.625, 0.625, 0.3028], ["Ge", 0.875, 0.875, 0.3028], ["Ge", 0.0, 0.0, 0.2596], ["Ge", 0.25, 0.25, 0.2596], ["Ge", 0.0, 0.5, 0.2596], ["Ge", 0.25, 0.75, 0.2596], ["Ge", 0.5, 0.0, 0.2596], ["Ge", 0.75, 0.25, 0.2596], ["Ge", 0.5, 0.5, 0.2596], ["Ge", 0.75, 0.75, 0.2596], ["Ge", 0.125, 0.375, 0.2163], ["Ge", 0.375, 0.125, 0.2163], ["Ge", 0.125, 0.875, 0.2163], ["Ge", 0.375, 0.625, 0.2163], ["Ge", 0.625, 0.375, 0.2163], ["Ge", 0.875, 0.125, 0.2163], ["Ge", 0.625, 0.875, 0.2163], ["Ge", 0.875, 0.625, 0.2163], ["Ge", 0.0, 0.25, 0.1731], ["Ge", 0.25, 0.0, 0.1731], ["Ge", 0.0, 0.75, 0.1731], ["Ge", 0.25, 0.5, 0.1731], ["Ge", 0.5, 0.25, 0.1731], ["Ge", 0.75, 0.0, 0.1731], ["Ge", 0.5, 0.75, 0.1731], ["Ge", 0.75, 0.5, 0.1731], ["Ge", 0.125, 0.125, 0.1298], ["Ge", 0.375, 0.375, 0.1298], ["Ge", 0.125, 0.625, 0.1298], ["Ge", 0.375, 0.875, 0.1298], ["Ge", 0.625, 0.125, 0.1298], ["Ge", 0.875, 0.375, 0.1298], ["Ge", 0.625, 0.625, 0.1298], ["Ge", 0.875, 0.875, 0.1298], ["Ge", 0.0007, 0.9992, 0.0839], ["Ge", 0.2586, 0.2474, 0.0843], ["Ge", 0.0067, 0.4941, 0.0867], ["Ge", 0.2452, 0.7566, 0.0882], ["Ge", 0.5063, 0.9993, 0.0853], ["Ge", 0.7549, 0.2496, 0.0834], ["Ge", 0.5056, 0.4943, 0.0858], ["Ge", 0.7565, 0.7482, 0.0863], ["Ge", 0.1394, 0.3783, 0.0419], ["Ge", 0.3862, 0.1215, 0.0389], ["Ge", 0.1358, 0.8827, 0.0402], ["Ge", 0.3735, 0.6277, 0.0513], ["Ge", 0.6301, 0.3745, 0.0379], ["Ge", 0.8906, 0.1323, 0.038], ["Ge", 0.635, 0.8753, 0.043], ["Ge", 0.8798, 0.6171, 0.0456], ["Ge", 0.06, 0.2249, 0.9982], ["Ge", 0.2763, 0.9876, 0.994], ["Ge", 0.0349, 0.7221, 0.0054], ["Ge", 0.2533, 0.5267, 0.0018], ["Ge", 0.524, 0.2325, 0.9908], ["Ge", 0.7393, 0.0213, 0.9983], ["Ge", 0.4818, 0.759, 0.0086], ["Ge", 0.7747, 0.4843, 0.9949], ["O", 0.0437, 0.9075, 0.7933], ["Ga", 0.0068, 0.0457, 0.5398], ["O", 0.0213, 0.0396, 0.4855], ["O", 0.0946, 0.0588, 0.6413], ["Ga", 0.1821, 0.4447, 0.7827], ["Ga", 0.9934, 0.9861, 0.746], ["O", 0.9716, 0.7673, 0.9557], ["O", 0.9293, 0.5057, 0.5973], ["Ga", 0.1548, 0.1065, 0.9249], ["O", 0.3878, 0.9822, 0.5485], ["O", 0.5975, 0.0455, 0.6045], ["O", 0.3467, 0.4919, 0.9613], ["O", 0.039, 0.2609, 0.9462], ["O", 0.787, 0.7502, 0.9037], ["Ga", 0.3848, 0.829, 0.5327], ["O", 0.1387, 0.8206, 0.6291], ["O", 0.3845, 0.8581, 0.9842], ["Ga", 0.7766, 0.0598, 0.6877], ["O", 0.0261, 0.4387, 0.7657], ["O", 0.6016, 0.5898, 0.667], ["O", 0.0315, 0.0224, 0.947], ["O", 0.5307, 0.2207, 0.5363], ["Ga", 0.7965, 0.3276, 0.7125], ["Ga", 0.3756, 0.3307, 0.8975], ["Ga", 0.8844, 0.7754, 0.5687], ["O", 0.9338, 0.8956, 0.8725], ["Ga", 0.6334, 0.7699, 0.5833], ["O", 0.9255, 0.3705, 0.4375], ["Ga", 0.538, 0.9702, 0.8258], ["O", 0.5844, 0.6141, 0.8935], ["O", 0.5191, 0.3934, 0.604], ["Ga", 0.0126, 0.1952, 0.6563], ["O", 0.1447, 0.6288, 0.9839], ["Ga", 0.5097, 0.2545, 0.7261], ["Ga", 0.9726, 0.4561, 0.8584], ["O", 0.5275, 0.666, 0.9675], ["Ga", 0.0432, 0.5446, 0.5192], ["O", 0.9963, 0.8778, 0.7026], ["O", 0.4199, 0.9001, 0.4548], ["O", 0.4388, 0.9922, 0.8719], ["O", 0.7515, 0.8769, 0.5655], ["O", 0.5616, 0.8059, 0.6318], ["O", 0.7489, 0.4254, 0.6698], ["Ga", 0.4235, 0.5978, 0.9233], ["Ga", 0.3015, 0.8072, 0.6323], ["Ga", 0.0432, 0.2673, 0.7493], ["O", 0.7382, 0.2681, 0.4861], ["O", 0.2717, 0.7763, 0.4958], ["O", 0.576, 0.5814, 0.8021], ["O", 0.6667, 0.7201, 0.7259], ["O", 0.4056, 0.128, 0.7288], ["O", 0.7593, 0.6144, 0.9628], ["O", 0.9215, 0.4312, 0.9899], ["Ga", 0.5198, 0.9858, 0.7383], ["O", 0.9567, 0.684, 0.7736], ["O", 0.6254, 0.4029, 0.8628], ["Ga", 0.3995, 0.8787, 0.9183], ["O", 0.8575, 0.1987, 0.6744], ["O", 0.24, 0.4923, 0.7244], ["O", 0.7535, 0.3761, 0.9464], ["Ga", 0.3911, 0.3157, 0.6282], ["Ga", 0.757, 0.011, 0.5959], ["O", 0.8835, 0.2543, 0.7546], ["O", 0.0106, 0.9001, 0.565], ["O", 0.3505, 0.6931, 0.6674], ["O", 0.785, 0.9667, 0.9482], ["O", 0.349, 0.9628, 0.6335], ["O", 0.1977, 0.2844, 0.7732], ["Ga", 0.1727, 0.4266, 0.6805], ["Ga", 0.5633, 0.3018, 0.822], ["O", 0.4406, 0.6349, 0.7365], ["O", 0.7125, 0.2397, 0.8151], ["Ga", 0.1382, 0.2674, 0.5276], ["O", 0.3092, 0.5319, 0.8008], ["O", 0.8426, 0.9796, 0.6437], ["O", 0.1244, 0.4652, 0.8405], ["O", 0.868, 0.1002, 0.5688], ["Ga", 0.4522, 0.5165, 0.7748], ["Ga", 0.9206, 0.3679, 0.9361], ["O", 0.6798, 0.9558, 0.8578], ["O", 0.4649, 0.8767, 0.7006], ["O", 0.7764, 0.4803, 0.7446], ["Ga", 0.599, 0.349, 0.5542], ["O", 0.6703, 0.2309, 0.7284], ["Ga", 0.2478, 0.5777, 0.8529], ["Ga", 0.5179, 0.9586, 0.6494], ["Ga", 0.8946, 0.5296, 0.778], ["Ga", 0.7546, 0.1437, 0.7717], ["O", 0.099, 0.5391, 0.6468], ["O", 0.8745, 0.8674, 0.4562], ["O", 0.9003, 0.6251, 0.6914], ["O", 0.5021, 0.297, 0.9383], ["O", 0.6227, 0.1109, 0.9742], ["O", 0.151, 0.0542, 0.8683], ["O", 0.0251, 0.6816, 0.5494], ["Ga", 0.6423, 0.721, 0.9305], ["O", 0.2843, 0.99, 0.9389], ["O", 0.1371, 0.4283, 0.5484], ["O", 0.2702, 0.2103, 0.9011], ["Ga", 0.8888, 0.6468, 0.9302], ["Ga", 0.132, 0.7867, 0.5715], ["Ga", 0.2881, 0.6491, 0.7175], ["O", 0.5965, 0.0658, 0.7818], ["O", 0.9648, 0.5192, 0.911], ["Ga", 0.4805, 0.1001, 0.5661], ["Ga", 0.6468, 0.3171, 0.9107], ["O", 0.3568, 0.4896, 0.8836], ["O", 0.4783, 0.339, 0.6784], ["O", 0.903, 0.0985, 0.8237], ["Ga", 0.0885, 0.4308, 0.6025], ["O", 0.5279, 0.744, 0.5409], ["O", 0.0109, 0.2865, 0.6097], ["Ga", 0.2662, 0.1376, 0.7619], ["O", 0.2413, 0.3717, 0.633], ["Ga", 0.5196, 0.7215, 0.6884], ["O", 0.3542, 0.7304, 0.9032], ["Ga", 0.6726, 0.5632, 0.8478], ["Ga", 0.1005, 0.7518, 0.7951], ["Ga", 0.9515, 0.6117, 0.638], ["O", 0.641, 0.4961, 0.5351], ["O", 0.2912, 0.7635, 0.5761], ["O", 0.1033, 0.1045, 0.7435], ["O", 0.4414, 0.2458, 0.8531], ["O", 0.7298, 0.7253, 0.8213], ["Ga", 0.7892, 0.8353, 0.8549], ["O", 0.2077, 0.2347, 0.4806], ["Ga", 0.6562, 0.0114, 0.9121], ["Ga", 0.8877, 0.2594, 0.5741], ["O", 0.8318, 0.0225, 0.7408], ["Ga", 0.8755, 0.3471, 0.4882], ["O", 0.4941, 0.3566, 0.7725], ["O", 0.7058, 0.1666, 0.8968], ["O", 0.1445, 0.126, 0.5602], ["Ga", 0.5957, 0.4338, 0.652], ["O", 0.3253, 0.0585, 0.804], ["O", 0.8427, 0.5196, 0.8318], ["O", 0.1886, 0.1393, 0.9858], ["Ga", 0.0013, 0.9072, 0.6442], ["O", 0.9103, 0.3156, 0.8789], ["O", 0.5189, 0.8573, 0.7853], ["O", 0.167, 0.712, 0.8417], ["O", 0.8883, 0.4903, 0.5156], ["O", 0.7553, 0.3468, 0.5768], ["Ga", 0.9982, 0.7241, 0.7205], ["O", 0.3668, 0.1743, 0.6034], ["O", 0.9721, 0.2628, 0.5246], ["O", 0.6168, 0.0323, 0.6895], ["Ga", 0.8199, 0.1995, 0.8556], ["Ga", 0.5977, 0.6295, 0.5059], ["O", 0.7589, 0.6621, 0.5754], ["O", 0.159, 0.7259, 0.7399], ["Ga", 0.7936, 0.5075, 0.5618], ["Ga", 0.024, 0.0016, 0.8407], ["O", 0.076, 0.3018, 0.6937], ["O", 0.5697, 0.8778, 0.9291], ["O", 0.9232, 0.7649, 0.6242], ["Ga", 0.9363, 0.9128, 0.9296], ["O", 0.379, 0.379, 0.4514], ["Ga", 0.3189, 0.1065, 0.857], ["O", 0.7241, 0.6994, 0.4821], ["O", 0.093, 0.5514, 0.4674], ["Ga", 0.2385, 0.0701, 0.6067], ["Ga", 0.6172, 0.7297, 0.7793], ["O", 0.4839, 0.5856, 0.472], ["Ga", 0.7372, 0.5833, 0.7023], ["O", 0.6006, 0.0963, 0.4529]]}, "structure_after_r2scan": {"lattice_angstrom": [[11.361, 0.0, 0.0], [0.0, 11.361, 0.0], [0.0, 0.0, 32.825]], "sites_fractional": [["Ge", 0.9661, 0.9764, 0.4371], ["Ge", 0.2655, 0.2782, 0.4353], ["Ge", 0.0036, 0.49, 0.4246], ["Ge", 0.2922, 0.7917, 0.4396], ["Ge", 0.4979, 0.9958, 0.4222], ["Ge", 0.6901, 0.205, 0.4357], ["Ge", 0.465, 0.4865, 0.4265], ["Ge", 0.7636, 0.7593, 0.4372], ["Ge", 0.134, 0.3734, 0.3853], ["Ge", 0.3643, 0.1299, 0.3897], ["Ge", 0.1265, 0.88, 0.3967], ["Ge", 0.3629, 0.6348, 0.3885], ["Ge", 0.6165, 0.3692, 0.3917], ["Ge", 0.8602, 0.1217, 0.3942], ["Ge", 0.6298, 0.8647, 0.3879], ["Ge", 0.8728, 0.6269, 0.3907], ["Ge", 0.9952, 0.2442, 0.3481], ["Ge", 0.2438, 0.9997, 0.3473], ["Ge", 0.0038, 0.752, 0.3486], ["Ge", 0.2506, 0.5041, 0.3437], ["Ge", 0.4953, 0.2492, 0.3459], ["Ge", 0.7504, 0.9972, 0.346], ["Ge", 0.4991, 0.7461, 0.3455], ["Ge", 0.7477, 0.4968, 0.348], ["Ge", 0.125, 0.125, 0.3028], ["Ge", 0.375, 0.375, 0.3028], ["Ge", 0.125, 0.625, 0.3028], ["Ge", 0.375, 0.875, 0.3028], ["Ge", 0.625, 0.125, 0.3028], ["Ge", 0.875, 0.375, 0.3028], ["Ge", 0.625, 0.625, 0.3028], ["Ge", 0.875, 0.875, 0.3028], ["Ge", 0.0, 0.0, 0.2596], ["Ge", 0.25, 0.25, 0.2596], ["Ge", 0.0, 0.5, 0.2596], ["Ge", 0.25, 0.75, 0.2596], ["Ge", 0.5, 0.0, 0.2596], ["Ge", 0.75, 0.25, 0.2596], ["Ge", 0.5, 0.5, 0.2596], ["Ge", 0.75, 0.75, 0.2596], ["Ge", 0.125, 0.375, 0.2163], ["Ge", 0.375, 0.125, 0.2163], ["Ge", 0.125, 0.875, 0.2163], ["Ge", 0.375, 0.625, 0.2163], ["Ge", 0.625, 0.375, 0.2163], ["Ge", 0.875, 0.125, 0.2163], ["Ge", 0.625, 0.875, 0.2163], ["Ge", 0.875, 0.625, 0.2163], ["Ge", 0.0, 0.25, 0.1731], ["Ge", 0.25, 0.0, 0.1731], ["Ge", 0.0, 0.75, 0.1731], ["Ge", 0.25, 0.5, 0.1731], ["Ge", 0.5, 0.25, 0.1731], ["Ge", 0.75, 0.0, 0.1731], ["Ge", 0.5, 0.75, 0.1731], ["Ge", 0.75, 0.5, 0.1731], ["Ge", 0.125, 0.125, 0.1298], ["Ge", 0.375, 0.375, 0.1298], ["Ge", 0.125, 0.625, 0.1298], ["Ge", 0.375, 0.875, 0.1298], ["Ge", 0.625, 0.125, 0.1298], ["Ge", 0.875, 0.375, 0.1298], ["Ge", 0.625, 0.625, 0.1298], ["Ge", 0.875, 0.875, 0.1298], ["Ge", 0.9971, 0.9999, 0.0841], ["Ge", 0.2553, 0.2485, 0.0845], ["Ge", 0.0052, 0.4951, 0.0872], ["Ge", 0.2424, 0.7574, 0.0885], ["Ge", 0.5039, 0.0005, 0.0851], ["Ge", 0.7503, 0.2511, 0.0835], ["Ge", 0.502, 0.4955, 0.0862], ["Ge", 0.7518, 0.7524, 0.087], ["Ge", 0.1322, 0.3762, 0.0416], ["Ge", 0.3787, 0.1207, 0.0391], ["Ge", 0.1282, 0.8808, 0.0399], ["Ge", 0.3657, 0.6247, 0.0512], ["Ge", 0.6219, 0.3743, 0.0373], ["Ge", 0.8808, 0.1297, 0.038], ["Ge", 0.6274, 0.8723, 0.0415], ["Ge", 0.8788, 0.624, 0.048], ["Ge", 0.0439, 0.2255, 0.9987], ["Ge", 0.2649, 0.9899, 0.9949], ["Ge", 0.0272, 0.7209, 0.0045], ["Ge", 0.2429, 0.5243, 0.002], ["Ge", 0.5144, 0.2293, 0.9913], ["Ge", 0.7287, 0.02, 0.9977], ["Ge", 0.4699, 0.758, 0.0087], ["Ge", 0.7705, 0.4946, 0.003], ["O", 0.0181, 0.8933, 0.7934], ["Ga", 0.9827, 0.0331, 0.5369], ["O", 0.0128, 0.0379, 0.4834], ["O", 0.0657, 0.0474, 0.6414], ["Ga", 0.1528, 0.43, 0.7818], ["Ga", 0.9646, 0.9725, 0.7469], ["O", 0.9543, 0.757, 0.9552], ["O", 0.9021, 0.4909, 0.5978], ["Ga", 0.1348, 0.1005, 0.9262], ["O", 0.3761, 0.9646, 0.5461], ["O", 0.5728, 0.0338, 0.6052], ["O", 0.331, 0.4858, 0.9603], ["O", 0.0152, 0.2522, 0.9463], ["O", 0.7664, 0.7353, 0.9032], ["Ga", 0.3672, 0.8129, 0.5303], ["O", 0.1139, 0.8174, 0.626], ["O", 0.3727, 0.8582, 0.9843], ["Ga", 0.7487, 0.0455, 0.6874], ["O", 0.9976, 0.4255, 0.7636], ["O", 0.5698, 0.5752, 0.6673], ["O", 0.0171, 0.0085, 0.9474], ["O", 0.5086, 0.207, 0.5362], ["Ga", 0.7672, 0.315, 0.7112], ["Ga", 0.3545, 0.321, 0.898], ["Ga", 0.8597, 0.7626, 0.5666], ["O", 0.9115, 0.8839, 0.8724], ["Ga", 0.6089, 0.7551, 0.5834], ["O", 0.9159, 0.3641, 0.4368], ["Ga", 0.5165, 0.9596, 0.8264], ["O", 0.5607, 0.6054, 0.8932], ["O", 0.4933, 0.3802, 0.6025], ["Ga", 0.9812, 0.1824, 0.6553], ["O", 0.1326, 0.6237, 0.9833], ["Ga", 0.4805, 0.2411, 0.7258], ["Ga", 0.9446, 0.4422, 0.8587], ["O", 0.5072, 0.662, 0.9672], ["Ga", 0.0252, 0.5314, 0.5188], ["O", 0.9686, 0.8642, 0.7029], ["O", 0.4111, 0.8934, 0.4519], ["O", 0.4153, 0.983, 0.8709], ["O", 0.7254, 0.8633, 0.5664], ["O", 0.5322, 0.7914, 0.6312], ["O", 0.7191, 0.4128, 0.6688], ["Ga", 0.4013, 0.5922, 0.9226], ["Ga", 0.276, 0.7954, 0.6301], ["Ga", 0.0139, 0.2535, 0.748], ["O", 0.7216, 0.2622, 0.4849], ["O", 0.2638, 0.7603, 0.4914], ["O", 0.5475, 0.571, 0.8019], ["O", 0.6368, 0.7057, 0.7257], ["O", 0.3776, 0.1137, 0.7285], ["O", 0.74, 0.607, 0.9644], ["O", 0.9047, 0.4271, 0.989], ["Ga", 0.4916, 0.9715, 0.7387], ["O", 0.9278, 0.6694, 0.7734], ["O", 0.599, 0.3915, 0.8622], ["Ga", 0.3815, 0.8736, 0.9201], ["O", 0.8267, 0.1855, 0.6734], ["O", 0.2121, 0.4776, 0.723], ["O", 0.7314, 0.358, 0.9451], ["Ga", 0.3646, 0.3022, 0.6264], ["Ga", 0.7317, 0.9987, 0.5954], ["O", 0.8544, 0.2419, 0.753], ["O", 0.9837, 0.8837, 0.5587], ["O", 0.3198, 0.6821, 0.6663], ["O", 0.7699, 0.9618, 0.947], ["O", 0.3225, 0.9515, 0.6326], ["O", 0.1683, 0.271, 0.7712], ["Ga", 0.1443, 0.412, 0.6795], ["Ga", 0.539, 0.289, 0.8218], ["O", 0.4092, 0.6214, 0.7356], ["O", 0.6893, 0.229, 0.814], ["Ga", 0.1184, 0.252, 0.5264], ["O", 0.282, 0.514, 0.7996], ["O", 0.8175, 0.9673, 0.6434], ["O", 0.0948, 0.4527, 0.8386], ["O", 0.843, 0.0846, 0.5668], ["Ga", 0.4256, 0.5038, 0.7743], ["Ga", 0.8923, 0.3561, 0.937], ["O", 0.6595, 0.9426, 0.8566], ["O", 0.4364, 0.8632, 0.7004], ["O", 0.7494, 0.4674, 0.7432], ["Ga", 0.577, 0.3374, 0.552], ["O", 0.6415, 0.2175, 0.7268], ["Ga", 0.2209, 0.5596, 0.8515], ["Ga", 0.4913, 0.9442, 0.6493], ["Ga", 0.8663, 0.514, 0.7777], ["Ga", 0.7249, 0.1329, 0.7704], ["O", 0.072, 0.526, 0.6461], ["O", 0.8683, 0.8645, 0.4549], ["O", 0.8693, 0.6161, 0.6897], ["O", 0.4811, 0.2843, 0.9378], ["O", 0.6108, 0.1077, 0.9743], ["O", 0.1291, 0.0419, 0.8689], ["O", 0.0035, 0.6642, 0.5505], ["Ga", 0.6231, 0.7096, 0.9309], ["O", 0.2704, 0.9894, 0.9395], ["O", 0.1129, 0.4125, 0.5486], ["O", 0.2442, 0.2048, 0.8997], ["Ga", 0.8686, 0.635, 0.9316], ["Ga", 0.1067, 0.7768, 0.5693], ["Ga", 0.2574, 0.6343, 0.7161], ["O", 0.568, 0.0569, 0.7816], ["O", 0.9392, 0.5073, 0.9102], ["Ga", 0.4568, 0.0862, 0.5656], ["Ga", 0.6261, 0.3044, 0.9101], ["O", 0.3317, 0.4802, 0.883], ["O", 0.4504, 0.3225, 0.677], ["O", 0.8839, 0.087, 0.8232], ["Ga", 0.0598, 0.416, 0.6018], ["O", 0.5091, 0.7276, 0.54], ["O", 0.982, 0.2717, 0.6086], ["Ga", 0.2362, 0.1238, 0.7612], ["O", 0.214, 0.3563, 0.6322], ["Ga", 0.4887, 0.7072, 0.6888], ["O", 0.3343, 0.7272, 0.9042], ["Ga", 0.6456, 0.5506, 0.8478], ["Ga", 0.0726, 0.7368, 0.7947], ["Ga", 0.9257, 0.6009, 0.6368], ["O", 0.6204, 0.4843, 0.533], ["O", 0.2664, 0.7547, 0.5737], ["O", 0.074, 0.0904, 0.7423], ["O", 0.4153, 0.236, 0.8521], ["O", 0.7054, 0.712, 0.8211], ["Ga", 0.7671, 0.8208, 0.855], ["O", 0.2045, 0.2341, 0.482], ["Ga", 0.6399, 0.0005, 0.9115], ["Ga", 0.8629, 0.2436, 0.5714], ["O", 0.8039, 0.0099, 0.7406], ["Ga", 0.8599, 0.3379, 0.4864], ["O", 0.4707, 0.3447, 0.7716], ["O", 0.6792, 0.1533, 0.8936], ["O", 0.121, 0.1095, 0.5596], ["Ga", 0.5662, 0.4202, 0.651], ["O", 0.2945, 0.048, 0.8038], ["O", 0.8147, 0.5037, 0.8311], ["O", 0.1707, 0.1371, 0.9853], ["Ga", 0.9753, 0.8943, 0.6452], ["O", 0.8881, 0.3006, 0.8782], ["O", 0.4966, 0.8476, 0.7849], ["O", 0.1462, 0.6969, 0.8398], ["O", 0.8698, 0.478, 0.5154], ["O", 0.7317, 0.3325, 0.575], ["Ga", 0.9673, 0.7098, 0.7205], ["O", 0.3387, 0.161, 0.6016], ["O", 0.9522, 0.2475, 0.523], ["O", 0.5903, 0.0151, 0.6898], ["Ga", 0.7975, 0.1869, 0.8544], ["Ga", 0.5902, 0.6232, 0.504], ["O", 0.7354, 0.6478, 0.5756], ["O", 0.1285, 0.7093, 0.739], ["Ga", 0.7714, 0.4936, 0.5607], ["Ga", 0.0026, 0.9894, 0.8412], ["O", 0.0458, 0.2885, 0.6924], ["O", 0.5526, 0.8699, 0.928], ["O", 0.9007, 0.7545, 0.6226], ["Ga", 0.9194, 0.9025, 0.9296], ["O", 0.3772, 0.3774, 0.4509], ["Ga", 0.2938, 0.096, 0.857], ["O", 0.7215, 0.6991, 0.4847], ["O", 0.0799, 0.5425, 0.4682], ["Ga", 0.209, 0.0593, 0.6073], ["Ga", 0.5929, 0.7181, 0.7797], ["O", 0.4904, 0.592, 0.4642], ["Ga", 0.7079, 0.5705, 0.7013], ["O", 0.5933, 0.0896, 0.4514]]}, "definitions": "The barrier for holes is the channel's valence edge less the insulator's, and that for electrons is the insulator's conduction edge less the channel's. By our own rule, the glass's valence edge passes over one filled level for every 20 anions, which in oxides usually puts it 0.2 to 0.7 eV under the highest, and with nitrogen can put it further. Its conduction edge passes over up to as many empty levels that are spread over fewer than ten atoms.", "run_times": ["r²SCAN and HSE06 on the channel's crystal in our DFT code (8 atoms): 44 s on 16 vCPUs (Intel Xeon).", "melt, quench and vibrations of the glass with PET-MAD, 6 runs (125 atoms): 2,142 to 2,286 s each on 4 vCPUs (AMD EPYC).", "r²SCAN relaxation of the glass in our DFT code, 6 runs (125 atoms): 135 to 645 s each on 16 vCPUs (AMD EPYC, Intel Xeon).", "levels of the glass in our DFT code, once with HSE06 and twice with dielectric-dependent PBE0, 6 runs (125 atoms): 434 to 827 s each on 16 vCPUs (AMD EPYC).", "melt and quench of the insulator on the channel with PET-MAD, 10 runs (254 atoms): 618 to 1,882 s each on 16 vCPUs (AMD EPYC, Intel Xeon).", "r²SCAN relaxation of the stack in our DFT code, 10 runs (254 atoms): 312 to 613 s each on 16 vCPUs (AMD EPYC, Intel Xeon)."]}